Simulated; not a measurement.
{"formula": "PdGa", "space_group": "P2_13", "property": "sound speeds, the Debye temperature, and rough estimates of the thermal conductivity", "method": {"name": "Christoffel's equation for sound, starting from the crystal as relaxed in LAK", "program": "VASP 6.6.1", "run_in": "LAK", "by_quantity": ["Debye temperature, longitudinal speed of sound, transverse speed of sound: LAK, from the elastic constants"], "in_general": "The elastic constants, from strained cells in the ground state's own method, give the speeds and the Debye temperature. Cahill's model gives the conductivity of a glass, and Slack's formula a rough one for the crystal, with no scattering calculated and the anharmonicity guessed from Poisson's ratio. In our test on 51 measured crystals, with r²SCAN's elastic constants, Slack's was typically off by a factor of 2.6, either way. The ground state's own program gives the stresses. Our own scripts fit the elastic constants to them, and apply the published formulas."}, "values": {"longitudinal_sound_speed_of_a_polycrystal_in_km/s": 4.36, "shear_sound_speed_of_a_polycrystal_in_km/s": 2.19, "Debye_mean_of_the_sound_speeds_in_km/s": 2.46, "highest_sound_speed_in_any_direction_in_km/s": 4.47, "lowest_sound_speed_in_any_direction_in_km/s": 2.09, "acoustic_impedance_of_a_polycrystal_in_MRayl": 40.8, "Debye_temperature_from_the_elastic_constants_in_K": 293, "least_lattice_thermal_conductivity_at_300_K_by_Cahill's_model_in_W/(m_K)": 0.72, "lattice_thermal_conductivity_at_300_K_by_Slack's_formula_in_W/(m_K)": null}, "structure": {"cell": {"a": 5.001}, "sites": [["Pd", "4a", 0.3595, 0.3595, 0.3595], ["Ga", "4a", 0.6568, 0.6568, 0.6568]], "relaxed_in": "LAK", "starting_structure": "a measured one from the Crystallography Open Database"}, "notes_on_the_results": {"notes": ["Sound, from the elastic constants by VASP's LAK: in a polycrystal 4.36 km/s lengthwise and 2.19 in shear, from a bulk modulus of 118 GPa, a shear modulus of 45.0 GPa and a density of 9.35 g/cm³. Its acoustic impedance is 40.8 MRayl.", "The three waves' speeds in km/s are 4.47, 2.09 and 2.09 along a. Over all directions they range from 2.09 to 4.47.", "Debye temperature: 293 K, from a mean speed of 2.46 km/s, which is over the single crystal's directions and weights the slowest waves most.", "Cahill's model gives 0.72 W/(m K) at 300 K for the conductivity that its lattice would have as a glass, which is roughly the least that it could have.", "In LAK it is a metal, whose electrons carry and scatter heat, so Slack's estimate is left out."]}, "run_times": {"this_calculation": ["The learned potential PET-OMat, finite-difference Hessian to precondition DFT's relaxation, 2 runs (8 atoms): 10 to 11 s each on 4 vCPUs (AMD EPYC).", "VASP, LAK relaxation in a fixed cell for the elastic constants, 2 runs (8 atoms, 14×14×14 k-mesh): 2.5 h (9 steps) and 3.5 h (10 steps) on 32 vCPUs (AMD EPYC).", "Together these used 192 vCPU-hours."]}}